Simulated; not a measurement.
{"fragment": "SiH3Cl", "formula": "SiH3Cl", "covered_by": "Me-amd*, 4 in the cell, or 2.7 a nm²", "abbreviations": {"Me-amd": "N,N'-dimethylacetamidinate, C4H9N2"}, "face": "CoSi₂(111)", "about": "Part of a network of reactions for the thermal atomic layer deposition of CoSi2 on itself. The slab was cut from the crystal at rev-vdW-DF2's lattice (a = 5.349 Å), and is 10.7 Å thick, with its lowest 50% of atoms held and Si outermost. In rev-vdW-DF2 it had the lowest surface energy of 18 endings of 9 low-index faces that aren't polar, each in its smallest cell, at chemical potentials midway between those of the film's equilibria with its two neighbouring solids. In rev-vdW-DF2's tests of this slab with Cl, CO and an adatom, a finer k-mesh than the energies' moved an energy of adsorption by up to 0.02 eV (1.6%), a wider cell (where the site was the same) by 0.01 eV (1.2%), and more held layers by 0.09 eV (7.5%), where the percentages are of those energies' mean size.", "method": "Plane-wave PAW DFT in our DFT code. rev-vdW-DF2 made the structures and vibrations, from starts that learned potentials proposed, and r²SCAN+rVV10, optB88-vdW and RPBE are single points on those structures. optB88-vdW is close kin to rev-vdW-DF2, so their agreement shows little. RPBE has no dispersion, so it binds large fragments too weakly, to the slab and to each other. A star marks what is adsorbed. Energies are electronic, with no zero-point energy unless they say so. PET-MAD ran with D3 dispersion. The slab is Co48Si96, with its lowest 72 atoms held, in a cell of 1.49 nm² by 30 Å, with a dipole correction. Its k-mesh is 2×2 shifted for structures and 3×3 shifted for energies, which are extrapolated from a Gaussian smearing of 0.2 eV. Each energy had a search for lower electronic states. rev-vdW-DF2's also tested for a magnet, and the other methods have spin only where it found one. In a bond or a structure the slab's atoms are marked (s) and the layer's (l), and z is from the slab's highest atom under the layer alone. Atoms count as bonded within 1.22 times the sum of their covalent radii plus 0.1 Å, and hollows of different stacking aren't told apart. Wavenumbers are with the slab held still, so by the reduced mass the stretch of a bond to one of its atoms is too low, by up to about half where that atom is much the lighter. The layer is held still too, so the stretch of a heavy atom's bond to one of its light atoms can be several times too low. The layer's copies are spectators, and whatever the equation names is added to them. Every structure has that same count, which stay whole on the slab but are arranged anew, and its energy is taken against the layer alone, as its own search arranged it, which needn't be the lowest way. What is added can squeeze the spectators into the rest of a small cell, which can cost more than on a wide face at this coverage. Only a metal atom that is added, bare or in a complex, may bond to spectators, and not if one of its ligands is their like. Any other bond to one counts as another species, and so as another step. Whether such a layer would form, or last at a process's temperature, isn't tested here.", "the_layer_alone_in_rev-vdW-DF2": {"copies_by_their_bonds": {"N to 1 Co; N to 1 Si": 3, "N to 1 Co and 1 Si; N to 1 Si": 1}}, "known_errors": ["Against 9 binding energies of H, O and small molecules on Ru, Rh and Ir, derived from measurements, the mean absolute error was 0.33 eV (29% of the mean size) in rev-vdW-DF2, 0.49 (43%) in r²SCAN+rVV10, 0.33 (29%) in optB88-vdW and 0.29 (25%) in RPBE. In rev-vdW-DF2, all of them were too strong. RPBE's error is mostly that of NH₃ and two alkanes, which it binds too weakly or not at all. In rev-vdW-DF2, 7 differences between them of over 0.2 eV (0.61 on average) were 25% off, and 100% had the right sign. So rev-vdW-DF2 missed our pass mark (0.2 eV and 25%, with differences under 50% off and 85% right in sign). Trends between faces are barely tested. No measured case had a halogen, a precursor or a large ligand, or was on Mo or a compound.", "That check is of clean faces. Among spectators only two values were checked, water's binding among O on Ru and CO's barrier to burning among O on Rh (with 0.44 of a layer, against the measured 0.5), and the mean absolute error was 0.18 eV (20% of the mean size) in rev-vdW-DF2, 0.33 (37%) in r²SCAN+rVV10, 0.18 (21%) in optB88-vdW and 0.27 (30%) in RPBE. These are too few for a pass.", "A lower arrangement may exist. A fragment that is no step's reactant has seldom had such a start.", "Of 161 random states and tops on covered faces, a search twice as long from another seed found one lower by over 0.1 eV for 29 (18%), by 1.12 eV at most, and only a higher one for 25. It found one for 1 of the 2 that had none.", "In 14 random cases with no spin in the narrower cells, VASP's r²SCAN+rVV10 gave the saddles' heights over their two ends within 0.008 eV of this program's on average (1.0% of their mean size), and 0.04 eV at worst."], "search": "The learned potential PET-MAD relaxed 56 starts, and then 32 changes to the lowest. The starts brought the free molecule down onto the layer or into a hole in it, or took its poses from the clean face, so a lower form may lie behind a barrier. Another learned potential relaxed the lowest again. DFT relaxed 4 of the proposed structures.", "reaction": "SiH3Cl(g) → SiH3Cl*", "its_energy_eV": {"covered": {"rev-vdW-DF2": -0.56, "signs": "differ, but only by RPBE's"}, "clean": {"rev-vdW-DF2": -0.29, "r²SCAN+rVV10": -0.29, "optB88-vdW": -0.36, "RPBE": 0.14}}, "rise_from_the_clean_face_eV": {"rev-vdW-DF2": -0.26, "signs": "differ, but only by RPBE's"}, "in_rev-vdW-DF2": {"bonded": "no bond to the slab", "bonded_on_the_clean_face": "no bond to the slab", "bonds_to_the_slab_Å": "none, and the nearest contact is 2.72 Å", "own_bonds_Å": {"Si1–H2": 1.48, "Si1–H3": 1.48, "Si1–H4": 1.48, "Si1–Cl5": 2.14}, "bader_charge_e": -0.11, "bader_charges_e": {"Si1": 2.62, "H2": -0.65, "H3": -0.65, "H4": -0.65, "Cl5": -0.78}, "work_function_eV": {"the_layer_alone": 2.35, "with_it": 2.88}, "wavenumbers_cm-1": "32 51 58 129 133 290 424 637 661 764 872 916 2184 2224 2229", "to_the_nearest_spectators_Å": ["Si1–H(l) 3.08", "Si1–H(l) 3.10", "H2–H(l) 3.11"], "structure_Å": "Si1 0.00 0.00 2.94; H2 -1.29 -0.58 2.48; H3 1.22 -0.69 2.47; H4 0.12 1.47 2.79; Cl5 -0.01 -0.32 5.06; H(l) 1.12 -2.86 3.23; H(l) 2.14 1.82 4.27; H(l) -4.31 -0.65 3.22"}, "notes": ["Some of the clean face's values are from a cell of another width."], "run_times": ["a search for a fragment's layers with the learned potential PET-MAD (249 atoms): 7,604 s on 16 vCPUs (AMD EPYC).", "anneals by molecular dynamics, and relaxations with a learned potential, and not DFT (204 atoms): 134 s on one shared H100.", "relaxations with a learned potential, and not DFT, 2 runs (204 to 209 atoms): 2 to 3 s each on one shared H100.", "rev-vdW-DF2 relaxation of a slab in our DFT code, 8 runs (204 to 209 atoms): 276 to 1,091 s each on 16 vCPUs (AMD EPYC, Intel Xeon).", "rev-vdW-DF2 single point on a slab in our DFT code, with a search for lower electronic states, 2 runs (204 to 209 atoms): 403 to 492 s each on 32 vCPUs (AMD EPYC, Intel Xeon).", "a search for a fragment's poses with the learned potential PET-MAD (149 atoms): 309 s on 16 vCPUs (Intel Xeon).", "a search for a fragment's poses among spectators with the learned potential PET-MAD (209 atoms): 1,032 s on 16 vCPUs (AMD EPYC).", "r²SCAN+rVV10 single point on a slab in our DFT code, with a search for lower electronic states, 2 runs (204 to 209 atoms): 233 to 687 s each on 32 vCPUs (AMD EPYC, Intel Xeon).", "optB88-vdW single point on a slab in our DFT code, with a search for lower electronic states, 2 runs (204 to 209 atoms): 76 to 81 s each on 32 vCPUs (AMD EPYC).", "RPBE single point on a slab in our DFT code, with a search for lower electronic states, 2 runs (204 to 209 atoms): 75 to 142 s each on 32 vCPUs (AMD EPYC, Intel Xeon).", "rev-vdW-DF2 single point on a slab in our DFT code, with a search for lower electronic states (204 atoms): 116 s on 16 vCPUs (Intel Xeon).", "rev-vdW-DF2 force constants of an adsorbate by finite differences in our DFT code (209 atoms): 1,276 s on 16 vCPUs (Intel Xeon)."]}